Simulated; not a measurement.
{"material": "amorphous Ge₃₆As₂₁Te₂₇S₁₆", "family": "selector and phase-change alloys", "design": {"base": "Ge", "second": "Te", "second_percent": 27, "third": "S", "third_percent": 16, "fourth": "As", "fourth_percent": 21}, "nominal_atomic_percent": {"As": 21.0, "Ge": 36.0, "S": 16.0, "Te": 27.0}, "method": "One cell of this glass, which learned potentials quenched from the melt and DFT then relaxed. One cell's values scatter about the glass's. The melts were cooled under a load, which was chosen to bring six trial glasses near their measured densities. So fast a quench leaves more disorder than a real glass has, and the composition may really crystallise or unmix. VASP then calculated the cells in r²SCAN+rVV10 at one k-point, without spin. A cell counts as relaxed if no force is over 0.15 eV/Å. A learned potential proposes how the ions follow a strain or a field, and directions in which it slides are pinned. That can leave one cell's modulus a fifth too high. The moduli are Voigt's averages, an upper bound. Neighbours are counted within 0.4 Å of the sum of their covalent radii but not across four-membered rings, and their means are over the atoms. The mean bond length averages each kind of bond's median. The formation energy is from the elements' crystals and molecules, whose runs had their own cutoff and k-meshes, with no correction. The electrons' responses are plain r²SCAN's. The spectrum is of independent electrons on a finer mesh, with the empty bands raised by HSE06's shift. Tauc's line is fitted where α is 100,000 to 400,000 per cm. The index is at 1550 nm, from that spectrum alone. The index leaves out the defects' absorption, below the Tauc gap or under 0.25 eV in r²SCAN. A nearly gapless cell's index can be a fifth from the others'.", "check_against_measurements": {"summary": "Against measurements on chalcogenide films and glasses, this method's mean error, and its root-mean-square error in a change, were: density 3% low and 4% (32 cases, and 1 with no value); Young's modulus 14% low and 20% (32 cases); index 7% high and 11% (18 cases); dielectric constant κ 4% high and 24% (8 cases, and 2 with no value); Tauc gap 22% low and 29% (27 cases). Over amorphous materials of all sorts, they were 1% high and 2% for 50 bond lengths, and 1% high and 13% for 53 coordination numbers. Between like materials the Tauc gap did no better than predicting no change. There were too few cases to judge dielectric constant κ. No formation energy or thermal conductivity was compared.", "properties": {"density": {"bar": "met", "least_change_taken_as_resolved": "10%"}, "Young's modulus": {"bar": "missed, with an error in a change of 20%, against a bar of 13% and 44% for predicting no change", "least_change_taken_as_resolved": "22%"}, "refractive index": {"bar": "missed, with an error in a change of 11%, against a bar of 3.5% and 22% for predicting no change", "least_change_taken_as_resolved": "13%"}, "mean bond length": {"bar": "missed, with an error in a change of 2.7% among films, against a bar of 2% and 22% for predicting no change", "least_change_taken_as_resolved": "4%"}, "mean coordination number": {"bar": "missed, with an error in a change of 13% (15% among films), against a bar of 10% and 69% for predicting no change", "least_change_taken_as_resolved": "17%"}}, "failed": {"Tauc gap, between like materials": "an error in a change of 29%, against a bar of 9% and 24% for predicting no change"}}, "atoms_in_the_cell": {"As": 22, "Ge": 37, "S": 16, "Te": 28}, "density_g_per_cm3": 4.841, "youngs_modulus_gpa": 32.115, "mean_coordination": 2.913, "mean_bond_length_angstrom": 2.521, "formation_energy_ev_per_atom": -0.013, "static_dielectric_constant": 22.712, "refractive_index": 3.945, "tauc_gap_ev": 0.781, "bulk_modulus_gpa": 23.726, "shear_modulus_gpa": 12.6, "electronic_dielectric_constant": 14.149, "hse06_gap_between_levels_at_gamma_ev": 0.681, "failures": [], "structure_from_the_learned_potential": {"cubic_cell_side_angstrom": 14.179, "positions_angstrom": {"As": [[0.009, 5.061, 5.953], [2.889, 2.657, 5.025], [8.039, 12.508, 9.148], [4.859, 4.009, 8.519], [7.825, 0.627, 4.132], [3.493, 1.229, 13.748], [2.132, 6.657, 8.935], [2.43, 4.287, 8.304], [3.709, 11.397, 10.548], [1.552, 1.49, 6.716], [2.964, 9.802, 8.802], [7.083, 11.661, 11.283], [6.939, 13.253, 0.415], [6.943, 8.565, 9.21], [3.785, 13.226, 8.828], [2.313, 11.773, 7.423], [5.992, 12.688, 7.748], [4.255, 5.237, 12.832], [7.949, 6.603, 8.154], [2.472, 4.918, 5.901], [6.021, 10.854, 6.107], [9.104, 8.991, 13.804]], "Ge": [[1.94, 8.24, 4.051], [14.02, 0.221, 13.543], [13.593, 2.605, 6.11], [9.089, 7.515, 6.163], [0.107, 7.024, 7.506], [9.212, 10.69, 12.054], [12.715, 5.793, 10.826], [1.31, 6.688, 1.039], [3.829, 11.747, 5.453], [11.488, 2.159, 7.485], [11.626, 3.655, 11.134], [11.519, 10.749, 2.187], [8.712, 10.169, 8.651], [13.652, 13.713, 8.336], [8.24, 1.997, 10.062], [13.345, 5.521, 0.23], [5.164, 8.752, 11.778], [5.122, 9.249, 7.717], [3.679, 7.017, 0.312], [11.549, 13.663, 4.607], [0.945, 6.23, 11.05], [4.959, 2.695, 6.39], [9.789, 12.516, 1.538], [6.467, 3.697, 13.6], [10.784, 2.7, 1.772], [8.852, 8.234, 2.863], [1.438, 12.139, 11.266], [6.784, 5.886, 0.629], [12.819, 10.325, 14.165], [9.281, 3.613, 6.933], [0.575, 12.596, 2.858], [7.24, 1.174, 1.664], [5.875, 5.811, 7.109], [13.98, 4.773, 3.497], [13.101, 9.021, 11.98], [6.051, 0.449, 6.075], [7.518, 13.852, 12.287]], "S": [[4.656, 6.51, 11.051], [13.533, 2.606, 3.804], [8.032, 1.692, 7.884], [12.367, 5.686, 2.285], [10.983, 8.819, 3.26], [4.006, 9.06, 13.74], [1.786, 5.025, 2.55], [5.14, 6.688, 1.977], [4.507, 7.487, 6.465], [0.538, 8.458, 2.122], [8.735, 2.393, 0.523], [10.171, 9.678, 10.317], [7.521, 8.085, 4.65], [4.366, 13.815, 4.718], [1.052, 8.084, 12.302], [12.862, 11.431, 3.922]], "Te": [[11.099, 13.691, 7.559], [8.941, 12.447, 4.354], [1.724, 0.549, 11.392], [12.57, 3.042, 13.515], [9.863, 2.215, 4.582], [7.419, 7.396, 12.629], [5.896, 1.283, 11.02], [7.618, 10.035, 1.477], [5.071, 2.664, 1.542], [13.108, 2.118, 9.637], [8.993, 5.828, 1.922], [9.864, 0.428, 11.367], [2.778, 10.758, 3.306], [0.905, 11.754, 13.925], [12.02, 7.183, 8.795], [0.367, 13.658, 5.434], [10.253, 9.829, 6.627], [1.927, 4.157, 12.321], [13.591, 11.469, 9.794], [0.145, 9.075, 5.979], [4.372, 12.98, 0.073], [9.142, 4.341, 10.776], [11.139, 12.148, 13.051], [11.601, 6.905, 12.931], [11.869, 0.154, 1.804], [1.469, 1.3, 1.225], [6.533, 4.335, 5.063], [10.773, 5.829, 5.3]]}}, "structure_relaxed_by_dft": {"cubic_cell_side_angstrom": 14.241, "positions_angstrom": {"As": [[0.028, 5.068, 5.965], [2.918, 2.588, 5.063], [8.092, 12.491, 9.272], [4.873, 3.983, 8.558], [7.74, 0.846, 4.05], [3.561, 1.31, 13.801], [2.166, 6.631, 8.962], [2.436, 4.252, 8.326], [3.662, 11.297, 10.654], [1.536, 1.464, 6.757], [2.895, 9.8, 8.811], [7.145, 11.688, 11.409], [7.1, 13.362, 0.458], [6.934, 8.576, 9.274], [3.793, 13.183, 9.018], [2.346, 11.832, 7.507], [6.003, 12.659, 7.934], [4.272, 5.371, 12.819], [7.926, 6.633, 8.209], [2.49, 4.868, 5.917], [6.033, 10.877, 6.243], [9.157, 9.002, 13.932]], "Ge": [[1.993, 8.311, 4.061], [14.123, 0.26, 13.552], [13.648, 2.598, 6.139], [9.074, 7.565, 6.212], [0.17, 7.055, 7.517], [9.273, 10.68, 12.158], [12.785, 5.763, 10.801], [1.316, 6.716, 1.074], [3.879, 11.813, 5.545], [11.537, 2.195, 7.559], [11.707, 3.604, 11.209], [11.505, 10.801, 2.184], [8.738, 10.159, 8.758], [13.569, 13.661, 8.395], [8.348, 2.039, 10.144], [13.397, 5.637, 0.285], [5.209, 8.868, 11.868], [5.086, 9.23, 7.78], [3.65, 7.106, 0.272], [11.512, 13.746, 4.591], [0.943, 6.234, 11.054], [4.997, 2.565, 6.467], [9.856, 12.644, 1.436], [6.41, 3.902, 13.42], [10.897, 2.743, 1.631], [8.825, 8.277, 2.928], [1.386, 12.082, 11.355], [6.794, 5.949, 0.602], [12.863, 10.292, 0.026], [9.307, 3.612, 6.876], [0.485, 12.678, 2.907], [7.477, 1.331, 1.529], [5.856, 5.797, 7.149], [14.069, 4.766, 3.523], [13.174, 9.097, 12.012], [6.221, 0.341, 6.201], [7.663, 13.884, 12.384]], "S": [[4.64, 6.659, 11.059], [13.558, 2.596, 3.83], [8.084, 1.735, 7.978], [12.433, 5.701, 2.343], [10.976, 8.856, 3.276], [3.934, 9.167, 13.774], [1.816, 5.041, 2.559], [5.142, 6.798, 1.915], [4.466, 7.467, 6.518], [0.528, 8.497, 2.151], [8.918, 2.55, 0.309], [10.156, 9.552, 10.433], [7.483, 8.142, 4.714], [4.406, 13.863, 4.828], [1.057, 8.132, 12.258], [12.879, 11.492, 3.897]], "Te": [[11.056, 13.799, 7.532], [8.784, 12.691, 4.201], [1.762, 0.433, 11.435], [12.894, 3.166, 13.588], [9.903, 2.25, 4.527], [7.493, 7.441, 12.685], [6.03, 1.263, 11.134], [7.64, 10.083, 1.493], [5.178, 2.721, 1.35], [13.176, 1.963, 9.711], [8.918, 5.828, 2.049], [9.988, 0.416, 11.395], [2.797, 10.844, 3.384], [0.789, 11.876, 14.074], [12.134, 7.209, 8.777], [0.312, 13.682, 5.558], [10.235, 9.877, 6.688], [1.979, 4.189, 12.346], [13.57, 11.405, 9.825], [0.214, 9.137, 6.013], [4.524, 13.145, 0.05], [9.23, 4.391, 10.895], [11.228, 12.154, 13.055], [11.701, 6.954, 12.924], [11.959, 0.16, 1.767], [1.521, 1.332, 1.202], [6.473, 4.332, 5.087], [10.766, 5.907, 5.285]]}}, "run_times": ["melt and quench on a learned NEP in LAMMPS, and an anneal on PET-MAD-S 1.6, 6 runs (97 to 103 atoms): 1,090 to 1,198 s each on 4 vCPUs (AMD EPYC).", "r²SCAN+rVV10 relaxation in VASP, 6 runs (97 to 103 atoms): 465 to 2,453 s each on 16 vCPUs (AMD EPYC, Intel Xeon).", "r²SCAN response to a field in VASP, 3 runs (97 to 103 atoms): 1,507 to 3,159 s each on 16 vCPUs (AMD EPYC, Intel Xeon).", "r²SCAN+rVV10 force constants in VASP, 3 runs (97 to 103 atoms): 477 to 722 s each on 16 vCPUs (AMD EPYC, Intel Xeon).", "r²SCAN+rVV10 elastic constants in VASP, 6 runs (97 to 103 atoms): 840 to 1,421 s each on 16 vCPUs (AMD EPYC, Intel Xeon).", "HSE06 levels in VASP, 4 runs (97 to 103 atoms): 114 to 366 s each on 16 vCPUs (AMD EPYC, Intel Xeon).", "r²SCAN optical spectrum in VASP, 4 runs (97 to 103 atoms): 500 to 706 s each on 16 vCPUs (AMD EPYC, Intel Xeon).", "r²SCAN response to a field in VASP, with no result: 121 s on 16 vCPUs (AMD EPYC)."]}